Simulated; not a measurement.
{"formula": "AgBiIn4S8", "space_group": "R3m", "property": "lattice thermal conductivity", "of": {"temperature_K": 300}, "method": {"name": "the phonons' Boltzmann equation with three-phonon, four-phonon and isotope scattering, and wave-like tunnelling between branches, on forces from r²SCAN", "program": "The DFT code, phono3py 4.13 and FourPhonon 1.3, with our own scripts for the force constants", "known_error": "In our test of r²SCAN near 300 K on 44 crystals that are bonded in three dimensions, it lay typically 13% above single crystals' measured values and 50% above polycrystals', and one in ten was off by a factor of 2."}, "notes": ["The crystal is taken as perfectly ordered, and any mixing of its elements on one kind of site, as in a solid solution, would usually lower the conductivity, and greatly if their masses differ widely.", "The conductivity is a mean over directions, for the perfect lattice as it is at 0 K, whether or not that survives to this temperature.", "The force constants were fitted to the forces in 100 randomly displaced supercells, with Born charges found by perturbation theory with r²SCAN.", "The strongest bonds set the cubic forces' share, which says little of a loosely held atom.", "The carriers' medians are weighted by the heat that each mode carries, and that of the free path needn't be the product of the other two. These medians follow whichever modes still carry the heat, so more scattering can raise them.", "Branches are counted from the lowest at each wavevector.", "The phonons' mesh has 729 wavevectors, and a listed mode's share of the heat is that of all its equivalent wavevectors together. The modes nearest Γ also stand for the longer waves that the mesh misses, so their shares, and those of the lowest frequencies, depend on the mesh.", "Tunnelling between branches is in the conductivity, and is left out of the shares of the heat and of the medians.", "An element's sites are numbered in the order in which the structure lists them.", "Wavevectors q are in the reciprocal axes of the conventional cell.", "The vibrations are calculated without spin–orbit coupling, which can shift them with such heavy atoms.", "The remaining notes are on the crystal's structure and ground state.", "r²SCAN puts Cu's and Ag's filled d levels too high, so such a compound's gap is typically 0.6 to 1.1 eV too narrow, and can close."], "values": {"conductivity_W_per_m_K": 1.7, "conductivity_by_axis_W_per_m_K": {"a": 1.6, "b": 1.6, "c": 1.9}, "isotopically_pure_conductivity_W_per_m_K": 1.7, "conductivity_in_100_nm_grains_W_per_m_K": 1.1, "conductivity_by_axis_within_one_100_nm_grain_W_per_m_K": {"a": 1.0, "b": 1.0, "c": 1.2}, "frequency_below_which_heat_is_carried_in_100_nm_grains_cm-1": {"50%": 34, "90%": 129}, "percent_of_heat_by_the_lowest_three_branches_in_100_nm_grains": 61, "lattice_thermal_diffusivity_mm2_per_s": 1.0, "isochoric_heat_capacity_MJ_per_m3_K": 1.61, "heat_carriers": {"median_free_path_nm": 57, "median_speed_km_per_s": 1.9, "median_lifetime_ps": 22, "percent_of_heat_capacity_that_carries_half_the_heat": 0.27}, "frequency_below_which_heat_is_carried_cm-1": {"50%": 25, "90%": 98}, "percent_of_heat_by_frequency_cm-1": {"0 to 20": 31, "20 to 40": 42, "40 to 60": 8, "60 to 80": 3, "80 to 100": 6, "100 to 120": 3, "120 to 140": 2, "140 to 160": 1, "over 160": 4}, "percent_of_heat_by_branch": {"1": 25, "2": 32, "3": 19, "4": 1, "5": 2, "6": 4, "7 to 42": 18}, "modes_that_carry_the_most_heat": [{"branch": 3, "at": "q = (1/9, 0, 0)", "equivalent_wavevectors": 6, "frequency_cm-1": 24, "speed_km_per_s": 4.2, "lifetime_ps": 38, "percent_of_heat": 7.7}, {"branch": 1, "at": "q = (1/9, 0, 0)", "equivalent_wavevectors": 6, "frequency_cm-1": 10, "speed_km_per_s": 1.9, "lifetime_ps": 170, "percent_of_heat": 7.2}, {"branch": 2, "at": "q = (1/9, 0, 0)", "equivalent_wavevectors": 6, "frequency_cm-1": 11, "speed_km_per_s": 2.1, "lifetime_ps": 100, "percent_of_heat": 5.6}, {"branch": 2, "at": "q = (0, 1/9, 1/3)", "equivalent_wavevectors": 6, "frequency_cm-1": 18, "speed_km_per_s": 2.1, "lifetime_ps": 84, "percent_of_heat": 4.2}, {"branch": 3, "at": "q = (0, 0, 1/3)", "equivalent_wavevectors": 2, "frequency_cm-1": 26, "speed_km_per_s": 4.3, "lifetime_ps": 43, "percent_of_heat": 3.9}, {"branch": 2, "at": "q = (1/9, 0, 1/3)", "equivalent_wavevectors": 6, "frequency_cm-1": 17, "speed_km_per_s": 2.2, "lifetime_ps": 62, "percent_of_heat": 3.3}, {"branch": 3, "at": "q = (1/9, 0, 1/3)", "equivalent_wavevectors": 6, "frequency_cm-1": 34, "speed_km_per_s": 4.1, "lifetime_ps": 18, "percent_of_heat": 3.2}, {"branch": 1, "at": "q = (0, 1/9, 1/3)", "equivalent_wavevectors": 6, "frequency_cm-1": 17, "speed_km_per_s": 2.1, "lifetime_ps": 64, "percent_of_heat": 3.0}], "heat_capacity_weighted_anharmonic_linewidth_percent_of_frequency": 3.9, "cubic_forces_at_classical_thermal_displacements_percent_of_harmonic": 20, "four_phonon_percent_of_heat_carrying_phonons_scattering": 12, "tunnelling_percent_of_conductivity": 13}, "structure": {"cell": {"a": 7.782, "c": 19.203}, "sites": [["Ag", "3a", 0, 0, 0], ["Bi", "3a", 0, 0, 0.3663], ["In", "3a", 0, 0, 0.7494], ["In", "9b", 0.1595, 0.8405, 0.2069], ["S", "3a", 0, 0, 0.1308], ["S", "3a", 0, 0, 0.6152], ["S", "9b", 0.1611, 0.8389, 0.4648], ["S", "9b", 0.1732, 0.8268, 0.9487]], "relaxed_in": "r²SCAN", "starting_structure": "a calculated one from the Alexandria database"}, "ground_state": {"method": "r²SCAN", "program": "dft", "energy_above_hull_meV_per_atom": 22, "magnetic_order": "none"}, "notes_on_the_results": {"notes": ["The conductivity would be 12% higher without four-phonon scattering, and unchanged in the relaxation-time approximation.", "Our own correction for the longest sound waves, which phono3py's mesh samples poorly, gives 16% of the conductivity.", "The grains' walls are taken to scatter every phonon. The conductivity in grains includes 0.22 W/(m K) of tunnelling, which was calculated again with the walls' scattering added to the modes' widths. The values by axis within one grain include tunnelling.", "Tunnelling isn't calculated again for the mean values without four-phonon scattering and with one isotope of each element, but is held at 0.22 W/(m K).", "By the fitted force constants, the lowest optical mode at Γ is 40 cm⁻¹, with 47% of its kinetic energy on In (47% on In2), 40% on Bi and 12% on S; and the lowest mode of the waves that double the cell, at q = (1/2, 0, 1/2), is 29 cm⁻¹, moving the atoms mostly along c, with 36% of its kinetic energy on In (35% on In2), 26% on Bi, 21% on Ag and 17% on S. Under 40 cm⁻¹ the fit can be off by tens of cm⁻¹, and can hide a weak instability. A mode can be low because its atoms are heavy, so these shares needn't show which atom is held most loosely.", "A separate calculation of its harmonic spectrum, by frozen waves, found no imaginary mode at its own wavevectors."]}, "run_times": {"this_property": ["Drawing of randomly displaced supercells: 2 s on 4 vCPUs (AMD EPYC).", "r²SCAN single point, 104 runs: from 17 s (42 atoms, 24 k-points) to 69 s (70 atoms, 36 k-points) on 16 vCPUs, summing to 54 min.", "r²SCAN DFPT permittivity and Born charges with their ground state (14 atoms, 5×5×5 k-mesh, 7×7×7 k-mesh for the density and further k-points of its own for the field's response): 81 s on 16 vCPUs (AMD EPYC).", "phono3py and FourPhonon, phonon Boltzmann transport with three-phonon scattering and randomly sampled four-phonon processes, after a fit of force constants to given forces (14 atoms, 729 three-phonon q-points): 5.9 min on 16 vCPUs (AMD EPYC).", "Together these used 16 vCPU-hours."]}}